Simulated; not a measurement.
{"formula": "Zn2ScSbO6", "space_group": "R3", "property": "elastic stiffness", "method": {"name": "r²SCAN, from the stresses under strains of about 1% with the atoms relaxed, at 0 K", "program": "dft", "known_error": "In our tests of r²SCAN on semiconductors and insulators without moments, the bulk modulus was typically 6% from the measured one (167 crystals), and the shear modulus 4%, mostly too high (57)."}, "notes": ["The constants are the independent ones, in Voigt's notation, with x along a and y in the plane of a and b.", "The first three moduli are a polycrystal's, as Hill's means of Reuss's and Voigt's bounds, and they give the sound speeds and the Debye temperature. The hydrostatic bulk modulus is a single crystal's, in the limit of zero pressure. The minimum conductivity is Cahill's estimate of what vibrations alone would carry in the same solid fully disordered, at high temperature, and isn't the crystal's.", "An elastically stable crystal can still have unstable vibrations.", "The values leave out spin–orbit coupling.", "The remaining notes are on the crystal's structure and ground state.", "The gap in r²SCAN is typically 20 to 30% too narrow, by our tests."], "values": {"bulk_modulus_GPa": 189, "shear_modulus_GPa": 83.9, "young_modulus_GPa": 219, "poisson_ratio": 0.31, "elastically_stable": true, "elastic_constants_GPa": {"C11": 326, "C12": 151, "C13": 122, "C33": 269, "C44": 80.2, "C14": -3.7, "C15": -8.1}, "density_g_per_cm3": 5.89, "hydrostatic_bulk_modulus_GPa": 187, "bulk_modulus_bounds_GPa": [187, 190], "shear_modulus_bounds_GPa": [83.3, 84.5], "universal_anisotropy_index": 0.09, "bulk_over_shear_modulus": 2.25, "young_moduli_along_x_y_z_GPa": [235, 235, 206], "linear_compressibilities_along_x_y_z_per_TPa": [1.49, 1.49, 2.36], "longitudinal_sound_speed_km_per_s": 7.14, "transverse_sound_speed_km_per_s": 3.77, "mean_sound_speed_km_per_s": 4.22, "debye_temperature_K": 563, "minimum_lattice_thermal_conductivity_W_per_m_K": 1.6}, "structure": {"cell": {"a": 5.23, "c": 14.038}, "sites": [["Zn", "3a", 0, 0, 0], ["Zn", "3a", 0, 0, 0.4947], ["Sc", "3a", 0, 0, 0.2173], ["Sb", "3a", 0, 0, 0.7124], ["O", "9b", 0.0327, 0.3396, 0.7845], ["O", "9b", 0.0414, 0.6777, 0.2891]], "relaxed_in": "r²SCAN", "starting_structure": "a calculated one, made by putting other elements into a structure from the Materials Project or the Crystallography Open Database and relaxing it with the learned potential PET-OMat"}, "ground_state": {"method": "r²SCAN", "program": "dft", "energy_above_hull_meV_per_atom": 8, "magnetic_order": "none"}, "run_times": {"this_property": ["r²SCAN relaxation in a fixed cell for the elastic constants, 4 runs (10 atoms, 196 k-points, 5 steps): 32 to 38 s each on 4 vCPUs, summing to 2.3 min."]}}